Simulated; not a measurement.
{"formula": "Y3CoIn3Si2", "space_group": "P-62m", "property": "Bader charges", "method": {"name": "r²SCAN, with Bader's analysis of the density", "program": "our DFT code", "known_error": "In our tests on over 100 crystals, our DFT code's and VASP's mean charges of an element differed by 0.01 e in the median, and by about 0.3 e at most, in perchlorates, where our DFT code's match a calculation with all the electrons."}, "notes": ["A Bader charge is not an oxidation state: in a salt it's usually smaller, and in an alloy it also counts how the atoms share the space.", "Our own script averages the atoms' charges, and gives any maximum of the density on a bond between two like atoms of a non-metal or metalloid to those atoms.", "Electrons between the atoms, as in an electride, count as an atom's unless the density has a maximum there.", "The remaining notes are on the crystal's structure and ground state.", "r²SCAN puts the magnetic metals Cr, Fe and Co too low in energy beside many of their compounds, so one that has been made can seem unstable, most of all where that element is among its competing phases."], "caution": "The crystal's structure or ground state is in some doubt; see the notes after the results.", "structure": {"cell": {"a": 7.199, "c": 4.23}, "sites": [["Y", "3f", 0.4023, 0, 0], ["Co", "1a", 0, 0, 0], ["In", "3g", 0.7566, 0, 0.5], ["Si", "2d", "1/3", "2/3", 0.5]], "relaxed_in": "r²SCAN", "starting_structure": "a calculated one from the Alexandria database"}, "values": {"mean_charges_e": {"Y": 1.58, "Co": -0.85, "In": -0.25, "Si": -1.57}, "mean_basin_volumes_Å3": {"Y": 16.3, "Co": 18.0, "In": 22.9, "Si": 27.1}}, "ground_state": {"method": "r²SCAN", "program": "our DFT code", "energy_above_hull_meV_per_atom": 106, "magnetic_order": "antiferromagnetic"}, "notes_on_the_results": {"notes": ["The remaining notes are on the crystal's structure and ground state.", "Only some starts reach its moments, and DFT often gives such a metal moments that the real one lacks, so this one's may not be real."]}, "run_times": {"this_property": ["Our DFT code, r²SCAN single point with Bader charges (18 atoms, 294 k-points, spin-polarised): 67 s on 16 vCPUs (Intel Xeon)."]}}